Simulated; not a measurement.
{"formula": "Ho6CoTe2", "space_group": "P-62m", "property": "pair of antisites", "of": {"defect": "Co and Te on each other's sites", "charge": 0}, "method": {"name": "r²SCAN+rVV10 supercell, relaxed in a fixed cell", "program": "our DFT code", "known_error": "It wasn't checked against measurement; in our tests larger cells changed it by up to 0.52 eV, and may change it by more where the two atoms aren't neighbours or leave their sites."}, "notes": ["Two nearby atoms of unlike elements, from among Co, Ho and Te, were exchanged in a ferromagnetic supercell of 54 atoms that repeats every 11.3 Å, and all atoms were relaxed in the fixed cell.", "An element's sites are numbered in the order in which the structure lists them.", "The values leave out spin–orbit coupling.", "The remaining notes are on the crystal's structure and ground state.", "Ho is calculated as trivalent, with its 4f electrons held in the core, so their moment and levels are left out. Its PAW file is pslibrary's, regenerated with an added f projector that was set by agreement with VASP.", "The ground state's values with spin–orbit coupling are our DFT code's without it, plus the changes that VASP finds in r²SCAN, since our DFT code can't add it with our PAW files that hold 4f electrons in the core.", "r²SCAN+rVV10 can give a metal moments that are too large, or that the real one lacks, and can choose the wrong order."], "caution": "The crystal's structure or ground state is in some doubt; see the notes after the results.", "structure": {"cell": {"a": 8.214, "c": 3.91}, "sites": [["Ho", "3f", 0.3986, 0, 0], ["Ho", "3g", 0.7652, 0, 0.5], ["Co", "1a", 0, 0, 0], ["Te", "2d", "1/3", "2/3", 0.5]], "relaxed_in": "r²SCAN+rVV10", "starting_structure": "a calculated one from the Materials Project"}, "values": {"energy_to_exchange_two_nearby_atoms_eV": 1.76}, "ground_state": {"method": "r²SCAN+rVV10", "program": "our DFT code", "energy_above_hull_meV_per_atom": null, "magnetic_order_without_4f_moments": "ferromagnetic", "kind_of_order_is_decided_in_this_method": false}, "notes_on_the_results": {"notes": ["The cheapest pair is Co–Te (5.13 Å), whose exchange takes 1.76 eV.", "The mean distance to the atoms that were nearest to each site goes from 2.75 to 2.99 Å with Te on Co's site (6 Ho) and from 3.20 to 3.04 Å with Co on Te's site (9 Ho, which end at 2.88 to 3.13 Å).", "The exchanged atoms' moments: Co +1.6 μB, against +1.0 on its own site. Each is counted in a sphere whose size follows the atom's shortest bond, so part of a change can come from that. It changes the crystal's net moment by −4.68 μB.", "The swap is set against the supercell relaxed without it, which lies 0.04 eV under the undistorted crystal. One Ho lies 7.1 Å away, about as far as the supercell reaches, yet its bond to one Co, which is 5.1 Å from the defect, goes from 3.52 to 3.66 Å. So the distortion may be that of the defect and its copies together, and a lone one's may differ. A learned potential (PET-OMat) gave DFT its first guesses, and found no other low minimum by pushing the atoms around this pair, leaving aside any in which it goes back. Also relaxed: Co–Ho2 (2.75 Å), 0.22 eV higher; Co–Ho2 (6.17 Å), 0.42 eV higher; another Co–Ho2 (6.17 Å), 0.57 eV higher; Ho1–Te (3.18 Å), 0.76 eV higher; Ho2–Te (3.22 Å), 1.03 eV higher. Part of that comparison is only on the relaxation's coarser k-points. A further pair was relaxed only with that potential, which puts Co–Ho1 (3.27 Å) higher, though it can misrank them.", "The remaining notes are on the crystal's structure and ground state.", "The magnetic order is undecided, since the lowest states are too close to rank with confidence.", "Its lanthanide's own metal may have a lower magnetic order or stacking than we have counted, which could raise the energy above the hull slightly."]}, "run_times": {"this_property": ["The learned potential PET-OMat, relaxations of a supercell with an antisite pair, 2 runs (54 atoms): 42 s (2 defect positions) and 49 s (5 defect positions) on 16 vCPUs (AMD EPYC).", "Our DFT code, r²SCAN+rVV10 relaxation in a fixed cell, 8 runs (54 atoms, 3×3×3 k-mesh, spin-polarised): from 10 min (7 steps) to 88 min (8 steps) on 16 vCPUs (Intel Xeon), summing to 4.7 h.", "Our DFT code, r²SCAN+rVV10 single point, 7 runs (spin-polarised): from 1.9 min (9 atoms, 750 k-points) to 58 min (54 atoms, 3×3×3 k-mesh) on 16 vCPUs (Intel Xeon), summing to 3.1 h.", "Our DFT code, r²SCAN+rVV10 single point (9 atoms, 162 k-points, spin-polarised): 88 s on 4 vCPUs (Intel Xeon).", "Our DFT code, r²SCAN+rVV10 single point, 2 runs (54 atoms, 5×5×5 k-mesh, spin-polarised): 30 to 44 min each on 32 vCPUs.", "Together these used 164 vCPU-hours.", "Its runs, timed or not, include those on the perfect crystal."]}}